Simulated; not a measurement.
{"formula": "KTl5Cl6", "space_group": "C2/m", "property": "spin–orbit splittings at the band edges", "method": {"name": "r²SCAN with spin–orbit coupling", "program": "dft", "known_error": "In our tests on 11 semiconductors with no atom heavier than tellurium, r²SCAN's split-off energies were typically 5% under the measured ones (in Carrier and Wei, arXiv:cond-mat/0403409), while its gaps are usually too narrow, and its spin splittings have had only one test against measurement (Sakano et al., arXiv:1205.3005)."}, "notes": ["The bands, and so the gap, were made self-consistent with spin–orbit coupling, with no atom moved.", "The crystal has an inversion, which with time reversal keeps every level twofold, so no band's spins are split.", "Coordinates of k are in the reciprocal axes of the conventional cell.", "The remaining notes are on the crystal's structure and ground state.", "Without spin–orbit coupling, the gap in r²SCAN+rVV10 of a halide of Tl or Pb is typically about 10% too narrow.", "With spin–orbit coupling a gap in r²SCAN+rVV10 is usually too narrow, so it needn't be nearer the real one than the gap without."], "structure": {"cell": {"a": 7.782, "b": 13.42, "c": 7.758, "beta": 109.35}, "sites": [["K", "2a", 0, 0, 0], ["Tl", "2d", 0, 0.5, 0.5], ["Tl", "4g", 0, 0.3345, 0], ["Tl", "4h", 0, 0.1694, 0.5], ["Cl", "4i", 0.2399, 0, 0.7477], ["Cl", "8j", 0.2428, 0.1628, 0.2428]], "relaxed_in": "r²SCAN+rVV10", "starting_structure": "a calculated one from the Alexandria database"}, "values": {"r²SCAN_gap_without_the_coupling_eV": 3.04, "r²SCAN_gap_with_the_coupling_eV": 2.8, "valence_top_at": "zone-boundary point k = (0, 1, 0)", "conduction_bottom_at": "zone-boundary point k = (0.5, 0.5, −0.5)", "valence_spin_splitting_meV": 0, "valence_spin_splitting_coefficient_α_eV_Å": 0, "conduction_spin_splitting_meV": 0, "conduction_spin_splitting_coefficient_α_eV_Å": 0}, "ground_state": {"method": "r²SCAN+rVV10", "program": "dft", "energy_above_hull_meV_per_atom": 32, "magnetic_order": "none"}, "notes_on_the_results": {"notes": ["Without the coupling, neither edge is a threefold level that lies clear of the other bands, so no split-off energy is given."]}, "run_times": {"this_property": ["r²SCAN single point, 2 runs (12 atoms): 9 s (3×3×3 k-mesh) and 16 s (96 k-points) on 4 vCPUs (Intel Xeon).", "r²SCAN single point with band energies (12 atoms, 3×3×3 k-mesh, bands at 80 k-points): 8 s on 16 vCPUs (Intel Xeon).", "r²SCAN single point with band energies, 2 runs (12 atoms, 3×3×3 k-mesh): 9 s (bands at 15 k-points) and 27 s (bands at 41 k-points) on 4 vCPUs (Intel Xeon).", "r²SCAN+SOC single point with band energies (12 atoms, 3×3×3 k-mesh, with a search for the band edges over many further k-points): 9 s on 16 vCPUs (AMD EPYC).", "Together these used 8.6 vCPU-minutes."]}}